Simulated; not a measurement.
{"formula": "Na3Sc2AlO6", "space_group": "C2/m", "property": "orbital make-up of the electronic states", "method": {"name": "r²SCAN, with Löwdin's projections of the states", "program": "our DFT code", "known_error": "In our tests on 61 crystals, our DFT code and VASP agreed within 0.05 eV on a centre and 1 point on a share nine times in ten, but another choice of orbitals often changes a share by 10 to 60% of itself, and typically moves a centre by 0.1 eV, or by 0.3 for an early metal's d and 0.7 for a metal's p."}, "notes": ["Our DFT code projects the states on free atoms' orbitals, made orthogonal by Löwdin's method, and our own script averages over energy, so counts and shares are approximate.", "A shell's centre is the mean energy of the middle 80% of its filled states, over all its element's atoms, and its marks are the means around their 10% and 90% points. Its count includes its share of the bonds, so a formally empty shell has one too.", "What a shell has below the lowest energy that is counted, as in the 2s bands of N, O and F, is left out, so its count can be short.", "Energies are from the valence-band top, and states are counted down to −12 eV. A shell may have gaps between its marks, so its centre is a mean and needn't be a level. Weight in a distant band can pull a mark far out, and the centre too.", "The shares of the highest filled and the lowest empty state are means over any states that are degenerate with them. Those within 0.3 eV can differ, since a flatter band nearby can outweigh that state.", "The rest of the states lies in shells that aren't named, such as most elements' outer s, or in no orbital, as between the atoms. Most metals' empty p shells aren't projected on, so their neighbours' counts and shares take in part of that weight.", "The d shell of Sc is wide enough to take in part of the neighbours' states, so its weight in the filled states can be too high.", "The remaining notes are on the crystal's structure and ground state.", "The gap in r²SCAN is typically 20 to 30% too narrow, by our tests."], "values": {"filled_shells": {"Sc 3d": {"electrons_per_atom": 1.2, "centre_eV": -2.11, "lower_mark_eV": -3.7, "upper_mark_eV": -1.0}, "Al 3p": {"electrons_per_atom": 0.6, "centre_eV": -3.06, "lower_mark_eV": -3.4, "upper_mark_eV": -2.1}, "O 2p": {"electrons_per_atom": 5.1, "centre_eV": -1.59, "lower_mark_eV": -3.4, "upper_mark_eV": -0.4}}, "shares_within_0.3_eV_of_the_valence_band_top_percent": {"O 2p": 97, "Sc 3d": 1, "the rest": 2}, "shares_within_0.3_eV_of_the_conduction_band_bottom_percent": {"Sc 3d": 84, "O 2p": 8, "the rest": 7}, "shares_of_the_highest_filled_state_percent": {"O 2p": 97, "Sc 3d": 1, "the rest": 1}, "shares_of_the_lowest_empty_state_percent": {"Sc 3d": 84, "O 2p": 6, "the rest": 10}}, "structure": {"cell": {"a": 5.308, "b": 9.201, "c": 5.652, "beta": 108.25}, "sites": [["Na", "2a", 0, 0, 0], ["Na", "4g", 0, 0.3359, 0], ["Sc", "4h", 0, 0.1667, 0.5], ["Al", "2d", 0, 0.5, 0.5], ["O", "4i", 0.2535, 0, 0.6969], ["O", "8j", 0.2229, 0.3434, 0.6997]], "relaxed_in": "r²SCAN", "starting_structure": "a calculated one from the Alexandria database"}, "ground_state": {"method": "r²SCAN", "program": "our DFT code", "energy_above_hull_meV_per_atom": 50, "magnetic_order": "none"}, "run_times": {"this_property": ["Our DFT code, r²SCAN single point with density of states (12 atoms, 180 k-points, 1,859-point k-mesh for the density of states): 11 s on 16 vCPUs (AMD EPYC)."]}}